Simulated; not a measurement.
{"formula": "Ba2GaAlTe5", "space_group": "Cmc2_1", "property": "refractive index and optical absorption", "method": {"name": "r²SCAN+rVV10 by independent particles, moved to HSE06's gap, without excitons, local fields, phonons or spin–orbit coupling", "program": "dft", "known_error": "In our tests on 54 crystals with direct gaps over 1.2 eV, it missed the refractive index measured below the gap by 3% on average, while Abbe numbers were about a quarter too high, and absorption near the edge was often only half the measured."}, "notes": ["If p, d or f levels of Te form a band edge, spin–orbit coupling mixes them, which can brighten a weak or forbidden transition, though not one that parity forbids, and can shrink the spread between polarisations.", "The onsets share the error of HSE06's gap. In our tests on 150 semiconductors to which it gave 1 to 4 eV, HSE06 missed the measured gap by 0.3 eV on average, and was up to about 1 eV too narrow in ionic ones.", "The remaining notes are on the crystal's structure and ground state.", "Without spin–orbit coupling, a narrow gap in r²SCAN+rVV10 of a compound of Sb, Te, Hg or Tl can be too wide as well as too narrow.", "With spin–orbit coupling a gap in r²SCAN+rVV10 is usually too narrow, so it needn't be nearer the real one than the gap without."], "caution": "Some of these results are doubtful; see the notes after them.", "values": {"refractive_index_at_long_wavelengths": 2.82, "electronic_permittivity": 7.97, "refractive_index_at_589_nm": 3.19, "refractive_index_at_589_nm_by_polarisation": {"along a": 3.22, "along b": 3.04, "along c": 3.32}, "birefringence_at_long_wavelengths": 0.199, "birefringence_at_589_nm": 0.281, "abbe_number": null, "onset_of_direct_absorption_at_1_per_μm_eV": 1.55, "onset_above_band_gap_eV": 0.36, "onset_of_direct_absorption_at_10_per_μm_eV": 2.4, "direct_absorption_at_589_nm_per_μm": 4.9, "efficiency_of_an_ideal_solar_cell_0.5_μm_thick_by_direct_absorption_percent": 24.5}, "structure": {"cell": {"a": 4.262, "b": 20.997, "c": 13.635}, "sites": [["Ba", "4a", 0, 0.1175, 0], ["Ba", "4a", 0, 0.1227, 0.389], ["Ga", "4a", 0, 0.4354, 0.2368], ["Al", "4a", 0, 0.2284, 0.6645], ["Te", "4a", 0, 0.0405, 0.628], ["Te", "4a", 0, 0.2831, 0.0305], ["Te", "4a", 0, 0.3129, 0.2971], ["Te", "4a", 0, 0.3511, 0.6939], ["Te", "4a", 0, 0.4947, 0.4033]], "relaxed_in": "r²SCAN+rVV10", "starting_structure": "a calculated one from the Alexandria database"}, "ground_state": {"method": "r²SCAN+rVV10", "program": "dft", "energy_above_hull_meV_per_atom": 76, "magnetic_order": "none"}, "notes_on_the_results": {"notes": ["Every transition is moved up by 0.33 eV, which makes the least direct gap 1.24 eV, as in HSE06. The band gap in HSE06 is 1.19 eV, and without phonons nothing is absorbed between the two.", "The transition across r²SCAN+rVV10's least direct gap, at Γ, is weak: its Kane energy 2|p|²/m is 0.06 eV, as a mean over polarisations (0.17 along a, 0.00 along b and 0.00 along c). The first transition at that point whose mean Kane energy is 1 eV or more lies 0.63 eV higher.", "Direct absorption that is under 1 per μm, but can still matter in a thick piece, begins at the least direct gap of 1.24 eV.", "Some polarisation reaches 1 per μm at 1.28 eV, and at 1.78 eV all of them do, a spread of 0.50 eV. By axis, it is first reached at 1.28 eV along a, 1.78 eV along b and 1.45 eV along c. In between, the strongest absorption falls back to 0.66 per μm, at 1.41 eV.", "Up to 8 eV, the mean ε₂, smoothed by 0.1 eV, has a peak of 13 at 5.4 eV.", "Light of 589 nm lies above the direct gap, so the index there is the real part of a complex one, which we haven't tested and which can change fast with the wavelength. The mean index rises by 0.0879 from 656 to 486 nm, for an Abbe number of 24.9, which doesn't count, since the crystal absorbs at or near those wavelengths.", "Sunlight (AM1.5G) offers 40.3 mA/cm² above the band gap of 1.19 eV, of which a film 500 nm thick on a mirror, with no reflection at its front, absorbs 29.9. With only the radiative loss of a perfect absorber with that gap, a film's efficiency would be 24.5%.", "Spin–orbit coupling, which is left out, narrows the least direct gap by 0.23 eV, and may move the onsets by as much. The absorption at 589 nm could then be much stronger."]}, "run_times": {"this_property": ["HSE06 single point with band energies (18 atoms, 20 k-points, bands at 5 k-points): 59 s on 32 vCPUs (Intel Xeon).", "r²SCAN+rVV10 single point with independent-particle optics (18 atoms, 81 k-points, 241 bands, k·p interpolation between the k-points): 3.0 min on 16 vCPUs (Intel Xeon).", "r²SCAN+rVV10 single point with independent-particle optics (18 atoms, 81 k-points, 1 k-point for the optics, 50 empty bands): 51 s on 16 vCPUs (Intel Xeon).", "Together these used 93 vCPU-minutes."]}}